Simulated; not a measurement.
{"formula": "LaRh5As2", "space_group": "Immm", "property": "plasma frequency and Fermi velocity", "method": {"name": "r²SCAN", "program": "The DFT code and BoltzTraP2 26.3.1", "known_error": "In our tests on 28 metals, its plasma frequencies missed the measured ones by 13% in the median and were mostly too high, most of all in the magnets Fe and FeSn, at 1.7 and 2.6 times the measured."}, "notes": ["BoltzTraP2 interpolated the bands from 268 irreducible k-points. The sums over the Fermi surface are at 300 K, without spin–orbit coupling. The plasma frequency is Drude's, unscreened. All electrons are taken to have one mean free path λ, which isn't calculated. Correlations that make electrons heavier are left out."], "structure": {"cell": {"a": 3.963, "b": 6.961, "c": 9.702}, "sites": [["La", "2a", 0, 0, 0], ["Rh", "2d", 0.5, 0, 0.5], ["Rh", "8l", 0, 0.1962, 0.354], ["As", "4j", 0.5, 0, 0.257]], "relaxed_in": "r²SCAN", "starting_structure": "a calculated one from the Alexandria database"}, "values": {"plasma_frequency_eV": 3.49, "rms_fermi_velocity_1e5_m_per_s": 3.68, "resistivity_times_mean_free_path_1e-16_ohm_m2": 16.7, "lowest_plasma_frequency_eV": 2.81, "highest_plasma_frequency_eV": 4.09, "resistivity_times_mean_free_path_along_best_axis_1e-16_ohm_m2": 12.7, "resistivity_times_mean_free_path_along_worst_axis_1e-16_ohm_m2": 25.7}, "ground_state": {"method": "r²SCAN", "program": "dft", "energy_above_hull_meV_per_atom": 11, "magnetic_order": "none"}, "notes_on_the_results": {"notes": ["The plasma frequency is 4.09 eV along a, 3.45 along c and 2.81 along b, with a root mean square of 3.49. On their own k-mesh, these sums have 0.58 states per eV and atom at the Fermi level.", "The resistivity times λ is 12.7 × 10⁻¹⁶ Ω m² along a, 16.1 along c and 25.7 along b, with a harmonic mean of 16.7."]}, "run_times": {"this_property": ["r²SCAN single point with band energies (8 atoms, 320 k-points, bands at 98 k-points): 18 s on 4 vCPUs (AMD EPYC).", "r²SCAN single point with band energies, 2 runs (8 atoms, 320 k-points): 11 s (bands at 268 k-points) and 12 s (bands at 320 k-points) on 16 vCPUs (AMD EPYC).", "BoltzTraP2, band interpolation and Boltzmann transport, 2 runs (8 atoms, 5 bands): 3 s (98 irreducible k-points) and 3 s (268 irreducible k-points) on 4 vCPUs (AMD EPYC).", "Together these used 7.7 vCPU-minutes."]}}